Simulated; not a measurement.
{"formula": "NiCoP2S6", "space_group": "C2", "property": "Bader charges", "method": {"name": "r²SCAN+rVV10, with Bader's analysis of the density", "program": "our DFT code", "known_error": "In our tests on over 100 crystals, our DFT code's and VASP's mean charges of an element differed by 0.01 e in the median, and by about 0.3 e at most, in perchlorates, where our DFT code's match a calculation with all the electrons."}, "notes": ["A Bader charge is not an oxidation state: in a salt it's usually smaller, and in an alloy it also counts how the atoms share the space.", "Our own script averages the atoms' charges, and gives any maximum of the density on a bond between two like atoms of a non-metal or metalloid to those atoms.", "The remaining notes are on the crystal's structure and ground state.", "Without a U, the gap in r²SCAN+rVV10 of a compound with moments on an open d shell can be several times too narrow.", "r²SCAN+rVV10 can choose the wrong magnetic order, or give one to a crystal that really has none."], "structure": {"cell": {"a": 5.844, "b": 10.13, "c": 6.621, "beta": 107.02}, "sites": [["Ni", "2a", 0, 0, 0], ["Co", "2a", 0, 0.3334, 0], ["P", "4c", 0.0579, 0.6665, 0.1712], ["S", "4c", 0.2405, 0.164, 0.2414], ["S", "4c", 0.2544, 0.4977, 0.241], ["S", "4c", 0.253, 0.3378, 0.7584]], "relaxed_in": "r²SCAN+rVV10", "starting_structure": "a calculated one from the Alexandria database"}, "values": {"mean_charges_e": {"Ni": 0.85, "Co": 1.0, "P": 1.19, "S": -0.71}, "mean_basin_volumes_Å3": {"Ni": 10.5, "Co": 10.8, "P": 10.9, "S": 24.0}}, "ground_state": {"method": "r²SCAN+rVV10", "program": "our DFT code", "energy_above_hull_meV_per_atom": 26, "magnetic_order": "antiferromagnetic"}, "run_times": {"this_property": ["Our DFT code, r²SCAN+rVV10 single point with Bader charges (20 atoms, 120 k-points, spin-polarised): 85 s on 16 vCPUs (AMD EPYC)."]}}